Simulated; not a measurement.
{"formula": "NiWO4", "space_group": "P2/c", "property": "the gap and the moments in a hybrid functional", "method": {"name": "a hybrid functional, starting from the crystal as relaxed in r²SCAN+U (U = 2.4 eV on Ni and 3 eV on W)", "program": "dft", "settings": {"hybrid": "B3LYP"}, "run_in": "B3LYP", "as_run": ["The DFT code calculated the crystal as relaxed in r²SCAN+U, with no atom moved and in its magnetic order, in B3LYP, which has 20% exact exchange at every range, with parameters fitted to molecules."], "in_general": "Bands and any moments are made self-consistent in the hybrid from the ground state's magnetic order, with atoms held and without spin–orbit coupling. The less a crystal screens, the more exact exchange it needs. In our tests against 125 nonmagnetic solids' measured gaps, HSE06 was mostly nearer where PBE0 gave under 5 eV, which averaged 0.5 too wide. PBE0 was nearer above. Beyond 6.5 eV both fell short. The DFT code gives the levels and the moments, and our own scripts find the band edges among them."}, "notes": ["The DFT code calculated the crystal as relaxed in r²SCAN+U, with no atom moved and in its magnetic order, in B3LYP, which has 20% exact exchange at every range, with parameters fitted to molecules."], "structure": {"cell": {"a": 4.611, "b": 5.674, "c": 4.918, "beta": 89.97}, "sites": [["Ni", "2e", 0, 0.1581, 0.25], ["W", "2f", 0.5, 0.6799, 0.25], ["O", "4g", 0.2421, 0.1227, 0.5967], ["O", "4g", 0.2809, 0.392, 0.068]], "relaxed_in": "r²SCAN+U (U = 2.4 eV on Ni and 3 eV on W)", "starting_structure": "a measured one from the Crystallography Open Database"}, "values": {"band_gap_by_B3LYP_in_eV": 4.05}, "notes_on_the_results": {"notes": ["Band gap (B3LYP): 4.05 eV, indirect. The least direct gap is 4.19 eV. That is in the zone of the magnetic cell, which is twice as large as the crystal's primitive cell and folds its bands. r²SCAN+U's own gap is 3.14 eV, and its least direct gap is 3.28 eV.", "Moments in B3LYP: Ni 1.69 (1.70 before) μB, with a net moment of 0.00 μB per formula unit."]}, "run_times": {"this_calculation": ["B3LYP single point with band energies (24 atoms, 24 k-points, bands at 9 k-points, spin-polarised): 8.2 min on 16 vCPUs (AMD EPYC)."]}}